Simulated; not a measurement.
{"formula": "SnCl2", "space_group": "Pnma", "property": "infrared spectrum", "method": {"name": "r²SCAN+rVV10, from the harmonic vibrations at Γ and the Born charges, with the response to a field in r²SCAN", "program": "dft", "known_error": "In our tests of r²SCAN on 200 measured infrared and Raman lines of 41 crystals, half of the frequencies were within 1.6% and nine in ten within 7%, soft ones worst, but no intensity was compared with a measurement."}, "notes": ["By symmetry, the optical modes are 6Ag + 3B1g + 6B2g + 3B3g, seen in Raman spectra alone; 5B1u + 2B2u + 5B3u, seen in infrared spectra alone; and 3Au, seen in neither.", "Only a few kinds of bond are examined in naming a mode's motion, so it may also stretch others.", "The lines are at their harmonic, transverse frequencies. Stability away from Γ wasn't calculated. Intensities are areas, averaged over directions and for a mole of the formula as it's written. A relative one has the largest as 100, and is null where symmetry forbids the line. Brackets give the direction of the field that is absorbed. Only the main shares of the kinetic energy are given.", "The values leave out spin–orbit coupling.", "The remaining notes are on the crystal's structure and ground state.", "The gap of a halide in r²SCAN+rVV10 is typically 25 to 35% too narrow, by our tests."], "caution": "Some of these results are doubtful; see the notes after them.", "structure": {"cell": {"a": 7.827, "b": 4.316, "c": 9.304}, "sites": [["Sn", "4c", 0.2305, 0.25, 0.0708], ["Cl", "4c", 0.0226, 0.25, 0.8479], ["Cl", "4c", 0.143, 0.25, 0.4223]], "relaxed_in": "r²SCAN+rVV10", "starting_structure": "a measured one from the Crystallography Open Database"}, "values": {"infrared_active_lines": 12, "strongest_line_cm-1": 44, "its_intensity_km_per_mol": 353, "total_intensity_km_per_mol": 863, "highest_polar_longitudinal_frequency_cm-1": 260, "lines": [{"frequency_cm-1": 17, "symmetry": "B1g", "relative_intensity": null, "raman_active": true, "kinetic_energy": "Sn 98%"}, {"frequency_cm-1": 23, "symmetry": "B3g", "relative_intensity": null, "raman_active": true, "kinetic_energy": "Sn 98%"}, {"frequency_cm-1": 24, "symmetry": "Au", "relative_intensity": null, "raman_active": false, "kinetic_energy": "Sn 95%"}, {"frequency_cm-1": 24, "symmetry": "B1u (∥ c)", "relative_intensity": 0, "raman_active": false, "kinetic_energy": "Sn 71%, Cl 29%"}, {"frequency_cm-1": 44, "symmetry": "B2u (∥ b)", "relative_intensity": 100, "raman_active": false, "kinetic_energy": "Cl 63%, Sn 37%", "motion": "stretches Sn–Cl"}, {"frequency_cm-1": 49, "symmetry": "B3u (∥ a)", "relative_intensity": 30, "raman_active": false, "kinetic_energy": "Cl 52%, Sn 48%"}, {"frequency_cm-1": 55, "symmetry": "Ag", "relative_intensity": null, "raman_active": true, "kinetic_energy": "Sn 79%, Cl 21%"}, {"frequency_cm-1": 72, "symmetry": "B1u (∥ c)", "relative_intensity": 0, "raman_active": false, "kinetic_energy": "Cl 75%, Sn 25%"}, {"frequency_cm-1": 80, "symmetry": "Au", "relative_intensity": null, "raman_active": false, "kinetic_energy": "Cl 95%", "motion": "stretches Sn–Cl"}, {"frequency_cm-1": 83, "symmetry": "B3u (∥ a)", "relative_intensity": 24, "raman_active": false, "kinetic_energy": "Cl 52%, Sn 48%"}, {"frequency_cm-1": 87, "symmetry": "B2g", "relative_intensity": null, "raman_active": true, "kinetic_energy": "Sn 84%, Cl 16%"}, {"frequency_cm-1": 88, "symmetry": "Ag", "relative_intensity": null, "raman_active": true, "kinetic_energy": "Sn 86%"}, {"frequency_cm-1": 101, "symmetry": "B2g", "relative_intensity": null, "raman_active": true, "kinetic_energy": "Sn 75%, Cl 25%"}, {"frequency_cm-1": 107, "symmetry": "Ag", "relative_intensity": null, "raman_active": true, "kinetic_energy": "Cl 90%", "motion": "stretches Sn–Cl"}, {"frequency_cm-1": 116, "symmetry": "B2g", "relative_intensity": null, "raman_active": true, "kinetic_energy": "Cl 91%", "motion": "stretches Sn–Cl"}, {"frequency_cm-1": 137, "symmetry": "B3g", "relative_intensity": null, "raman_active": true, "kinetic_energy": "Cl 100%"}, {"frequency_cm-1": 139, "symmetry": "B1g", "relative_intensity": null, "raman_active": true, "kinetic_energy": "Cl 99%"}, {"frequency_cm-1": 145, "symmetry": "B3u (∥ a)", "relative_intensity": 29, "raman_active": false, "kinetic_energy": "Cl 94%", "motion": "stretches Sn–Cl"}, {"frequency_cm-1": 149, "symmetry": "B1u (∥ c)", "relative_intensity": 28, "raman_active": false, "kinetic_energy": "Cl 73%, Sn 27%"}, {"frequency_cm-1": 150, "symmetry": "Au", "relative_intensity": null, "raman_active": false, "kinetic_energy": "Cl 100%", "motion": "stretches Sn–Cl"}, {"frequency_cm-1": 158, "symmetry": "B3u (∥ a)", "relative_intensity": 0, "raman_active": false, "kinetic_energy": "Cl 85%"}, {"frequency_cm-1": 165, "symmetry": "B2u (∥ b)", "relative_intensity": 10, "raman_active": false, "kinetic_energy": "Cl 99%", "motion": "stretches Sn–Cl"}, {"frequency_cm-1": 166, "symmetry": "B1g", "relative_intensity": null, "raman_active": true, "kinetic_energy": "Cl 99%", "motion": "stretches Sn–Cl"}, {"frequency_cm-1": 166, "symmetry": "Ag", "relative_intensity": null, "raman_active": true, "kinetic_energy": "Cl 96%"}, {"frequency_cm-1": 166, "symmetry": "B2g", "relative_intensity": null, "raman_active": true, "kinetic_energy": "Cl 97%"}, {"frequency_cm-1": 173, "symmetry": "B1u (∥ c)", "relative_intensity": 2, "raman_active": false, "kinetic_energy": "Cl 98%"}, {"frequency_cm-1": 173, "symmetry": "B3g", "relative_intensity": null, "raman_active": true, "kinetic_energy": "Cl 99%", "motion": "stretches Sn–Cl"}, {"frequency_cm-1": 179, "symmetry": "Ag", "relative_intensity": null, "raman_active": true, "kinetic_energy": "Cl 87%"}, {"frequency_cm-1": 193, "symmetry": "B2g", "relative_intensity": null, "raman_active": true, "kinetic_energy": "Cl 86%"}, {"frequency_cm-1": 202, "symmetry": "Ag", "relative_intensity": null, "raman_active": true, "kinetic_energy": "Cl 93%", "motion": "stretches Sn–Cl"}, {"frequency_cm-1": 213, "symmetry": "B2g", "relative_intensity": null, "raman_active": true, "kinetic_energy": "Cl 85%, Sn 15%", "motion": "stretches Sn–Cl"}, {"frequency_cm-1": 222, "symmetry": "B1u (∥ c)", "relative_intensity": 19, "raman_active": false, "kinetic_energy": "Cl 88%", "motion": "stretches Sn–Cl"}, {"frequency_cm-1": 254, "symmetry": "B3u (∥ a)", "relative_intensity": 2, "raman_active": false, "kinetic_energy": "Cl 80%, Sn 20%", "motion": "stretches Sn–Cl"}]}, "ground_state": {"method": "r²SCAN+rVV10", "program": "dft", "energy_above_hull_meV_per_atom": 0, "magnetic_order": "none"}, "notes_on_the_results": {"notes": ["The Born charges, as means over directions and each element's atoms, are 3.51 for Sn and −1.75 for Cl. A line's dipole needn't follow from the mean Born charges, since their principal values run from 2.78 to 4.15 for Sn and from −2.50 to −1.09 for Cl.", "The lowest vibration at Γ, at 17 cm⁻¹, is too near zero to tell whether the crystal would distort."]}, "run_times": {"this_property": ["r²SCAN+rVV10 finite-difference Γ-point phonons with their ground state (12 atoms, 36 k-points): 37 s on 16 vCPUs (AMD EPYC).", "r²SCAN DFPT permittivity and Born charges with their ground state (12 atoms, 36 k-points, further k-points of its own for the field's response): 13 s on 16 vCPUs (AMD EPYC).", "Together these used 13 vCPU-minutes."]}}